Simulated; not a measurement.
{"material": "Cr(110) on ZrSiO₄(100) (zircon structure)", "family": "metal films on oxides and halides", "design": {"metal": "Cr(110)", "substrate": "ZrSiO4(100)"}, "interface": "Cr(110) on ZrSiO₄(100) (zircon structure)", "metal_structure": "bcc", "model": "A clean film on a clean face, at 0 K. It is strained to a common cell with at least six of its atoms to a layer, and never to a smaller one or a multiple of that, even where the two lattices match, so it usually meets the face at many different sites. The work of adhesion is the work to part them, or twice the metal's surface energy if that is less. The contact angle follows from it by the Young–Dupré equation.", "method": "r²SCAN+rVV10 with PAW at 450 eV, in our DFT code. The learned potential PET-MAD searched for the face's reconstruction and the film's placing, and DFT relaxed the lowest that it found, with the ceramic's lower half held and the film's outer layers rigid. There is no dipole correction. Each material's crystal and surface energy, and an insulator's band edges, were calculated once beforehand, and aren't among this design's timed runs.", "check_against_measurements": {"summary": "The work of adhesion was compared with published wetting, mostly read at second hand (Harding 1970, Ogino 1973, Li 1992, Gladkikh 2015, and others). Nearly all is of liquid drops, whose works were divided by 0.78, the median ratio of the liquids' measured tensions to the calculated surface energies. On 46 pairs, changes were 0.73 J/m² off, against 0.84 for predicting none, but changes of substrate alone were no better than predicting none, and Fe, Co and Ni on silica came out about 1 J/m² too low. So the least change is supported only for a change of metal. A single contact angle, fitted to all pairs, does better, at 0.60. Pairs that reacted in the laboratory were left out, though some are allowed here, such as Ti on MgO. The angle was not scored, and the height and the barrier are unchecked. Three pairs that were found later, on Y₂O₃ and BaTiO₃, were missed by 0.4 to 0.6 J/m², and leave those figures nearly as they are. Only 16 of the listed crystals were compared, so the rest are unchecked, as are films of Sb, Bi and compounds.", "properties": {"work of adhesion": {"bar": "missed, with an error in a change of 0.73 J/m² where at most 0.45 was allowed, and 73% of signs right where 80% were needed", "least_change_taken_as_resolved": "0.8 J/m²"}}, "failed": {"a work of adhesion's change between two substrates": "an error in a change of 0.68 J/m², against a bar of 0.45 and 0.60 for predicting no change"}}, "known_limit": "The work to part is the strained film's, while the metal's surface energy is the unstrained one. The contact angle, the cap on the work of adhesion and any interface energy therefore mix the two, and may be biased where the strain changes the film's area by over 5%, as it does in this cell. The size of that bias wasn't calculated.", "warnings": ["This method makes chromium far too magnetic, with 2.4 to 2.8 μB inside test films and a lattice constant of 2.945 Å in our DFT code, and 2.7 μB and 2.950 Å for the crystal in VASP, against a measured 0.62 μB and 2.884 Å (as quoted by Harris-Lee et al. 2021, arXiv:2103.02532). Held nonmagnetic, in cells of other strains, its surface energy was a quarter higher, and its work to part about 0.1 J/m² higher on three oxides and 1.0 higher on one nitride. So its values needn't be real chromium's.", "The pair was screened for reactions by a potential with no spin, which can miss this metal's."], "work_of_adhesion_J_per_m2": 1.42, "work_to_part_J_per_m2": 1.42, "work_to_part_before_sides_relax_J_per_m2": 1.95, "work_to_part_by_PET_MAD_J_per_m2": 1.37, "given_back_as_sides_relax_J_per_m2": {"film": 0.04, "ceramic": 0.48}, "contact_angle_degrees": 123, "metal_surface_energy_J_per_m2": 3.13, "ceramic_surface_energy_mean_of_both_faces_J_per_m2": 1.28, "first_layer_above_highest_ceramic_atom_angstrom": 1.69, "first_layer_to_nearest_ceramic_atom": {"Cr–O": {"least_angstrom": 1.95, "mean_angstrom": 2.57, "film_atoms": 12, "film_atoms_near_the_least": 6, "near_means_within_angstrom": 0.35}, "Cr–Zr": {"least_angstrom": 3.08, "mean_angstrom": 3.51, "film_atoms": 12, "film_atoms_near_the_least": 6, "near_means_within_angstrom": 0.35}, "Cr–Si": {"least_angstrom": 3.11, "mean_angstrom": 3.53, "film_atoms": 12, "film_atoms_near_the_least": 6, "near_means_within_angstrom": 0.35}}, "in_the_top_angstrom_of_a_cell_of_the_bare_face": "2 O", "area_angstrom2": 79.1, "film_principal_strains": [0.0576, 0.0157], "angle_as_laid_between_film_shortest_in_plane_bond_and_face_shortest_repeat_degrees": 55.8, "k_mesh": [4, 2, 1], "electron_barrier_with_HSE06_edges_eV": 1.79, "ceramic_HSE06_gap_on_its_mesh_eV": 6.51, "barrier_range_over_the_middle_atoms_eV": 0.39, "barrier_definition": "The bulk's HSE06 conduction edge, lined up on the electrostatic potential at the slab's middle atoms, less the slab's r²SCAN+rVV10 Fermi level. The range is the span of those atoms' line-ups. That span is between single sites of a thin, relaxed slab, and isn't the mean's error. In 173 test designs the innermost atoms alone moved the mean by at most about 0.25 eV.", "bulk_HSE06_and_r2SCAN_edges_seconds_on_16_CPUs": 24, "structure_relaxed_by_PET_MAD": {"cell_angstrom": [[5.982, 0.0, 0.0], [0.0, 13.215, 0.0], [0.0, 0.0, 27.427]], "elements": ["O", "O", "O", "O", "Zr", "Zr", "Si", "Si", "O", "O", "O", "O", "Zr", "Zr", "Si", "Si", "O", "O", "O", "O", "O", "O", "O", "O", "O", "O", "O", "O", "Zr", "Zr", "Si", "Si", "O", "O", "O", "O", "Zr", "Zr", "Si", "Si", "O", "O", "O", "O", "O", "O", "O", "O", "O", "O", "O", "O", "Zr", "Zr", "Si", "Si", "O", "O", "O", "O", "Zr", "Zr", "Si", "Si", "O", "O", "O", "O", "O", "O", "O", "O", "Cr", "Cr", "Cr", "Cr", "Cr", "Cr", "Cr", "Cr", "Cr", "Cr", "Cr", "Cr", "Cr", "Cr", "Cr", "Cr", "Cr", "Cr", "Cr", "Cr", "Cr", "Cr", "Cr", "Cr", "Cr", "Cr", "Cr", "Cr", "Cr", "Cr", "Cr", "Cr", "Cr", "Cr", "Cr", "Cr", "Cr", "Cr", "Cr", "Cr", "Cr", "Cr", "Cr", "Cr", "Cr", "Cr", "Cr", "Cr"], "positions_angstrom": [[2.499, 1.65, 5.501], [2.499, 8.258, 5.501], [3.483, 4.954, 5.5], [3.483, 11.562, 5.5], [5.163, 4.954, 6.722], [5.163, 11.561, 6.722], [3.704, 1.65, 6.563], [3.704, 8.258, 6.563], [4.842, 2.841, 6.546], [4.842, 9.449, 6.546], [4.843, 0.46, 6.547], [4.843, 7.068, 6.547], [0.819, 1.65, 6.723], [0.819, 8.258, 6.723], [2.278, 4.953, 6.563], [2.278, 11.56, 6.563], [1.141, 6.144, 6.547], [1.141, 12.751, 6.547], [1.14, 3.763, 6.546], [1.14, 10.371, 6.546], [2.723, 1.651, 7.91], [2.723, 8.258, 7.91], [3.261, 4.954, 7.909], [3.261, 11.562, 7.909], [5.646, 4.955, 8.768], [5.646, 11.562, 8.768], [0.336, 1.653, 8.768], [0.336, 8.26, 8.768], [2.243, 1.652, 9.986], [2.243, 8.259, 9.986], [0.748, 4.956, 9.986], [0.748, 11.563, 9.986], [1.818, 6.174, 9.986], [1.818, 12.781, 9.986], [1.818, 3.737, 9.986], [1.818, 10.345, 9.986], [3.739, 4.956, 9.986], [3.739, 11.563, 9.986], [5.235, 1.652, 9.986], [5.235, 8.259, 9.986], [4.164, 2.87, 9.986], [4.164, 9.478, 9.986], [4.164, 0.434, 9.986], [4.164, 7.041, 9.986], [5.676, 4.939, 11.221], [5.668, 11.558, 11.231], [0.296, 1.644, 11.238], [0.291, 8.294, 11.238], [2.686, 1.607, 12.123], [2.673, 8.333, 12.128], [3.357, 4.956, 12.136], [3.315, 11.536, 12.053], [5.286, 4.967, 13.323], [5.205, 11.567, 13.347], [3.733, 1.662, 13.346], [3.709, 8.231, 13.353], [4.783, 2.885, 13.247], [4.759, 9.452, 13.643], [4.813, 0.46, 13.583], [4.79, 7.041, 13.221], [0.729, 1.665, 13.315], [0.708, 8.265, 13.322], [2.253, 5.002, 13.296], [2.186, 11.581, 13.205], [1.16, 6.19, 13.213], [1.132, 12.799, 13.195], [1.216, 3.757, 13.31], [1.144, 10.348, 13.265], [2.612, 1.649, 14.552], [2.591, 8.11, 14.559], [3.209, 5.157, 14.64], [3.265, 11.7, 14.398], [6.137, 6.917, 16.197], [6.106, 2.673, 16.228], [6.259, 11.378, 16.221], [9.138, 6.844, 16.117], [9.136, 2.586, 16.237], [9.265, 11.205, 16.212], [7.891, 9.194, 16.153], [7.649, 4.759, 16.207], [7.824, 0.477, 16.126], [5.001, 9.312, 16.04], [4.682, 4.794, 16.178], [5.03, 0.35, 16.057], [6.296, 9.176, 17.923], [6.231, 4.786, 17.98], [6.302, 0.39, 17.898], [9.294, 9.142, 17.954], [9.202, 4.771, 18.022], [9.287, 0.352, 17.905], [7.733, 6.976, 17.927], [7.718, 2.57, 17.972], [7.783, 11.383, 17.974], [4.716, 6.988, 17.914], [4.708, 2.566, 17.961], [4.785, 11.373, 17.958], [6.249, 6.974, 19.844], [6.249, 2.569, 19.844], [6.249, 11.379, 19.844], [9.24, 6.974, 19.844], [9.24, 2.569, 19.844], [9.24, 11.379, 19.844], [7.745, 9.177, 19.844], [7.745, 4.772, 19.844], [7.745, 0.367, 19.844], [4.753, 9.177, 19.844], [4.753, 4.772, 19.844], [4.753, 0.367, 19.844], [6.249, 9.177, 21.927], [6.249, 4.772, 21.927], [6.249, 0.367, 21.927], [9.24, 9.177, 21.927], [9.24, 4.772, 21.927], [9.24, 0.367, 21.927], [7.745, 6.974, 21.927], [7.745, 2.569, 21.927], [7.745, 11.379, 21.927], [4.753, 6.974, 21.927], [4.753, 2.569, 21.927], [4.753, 11.379, 21.927]]}, "structure_relaxed_by_DFT": {"cell_angstrom": [[5.982, 0.0, 0.0], [0.0, 13.215, 0.0], [0.0, 0.0, 27.427]], "elements": ["O", "O", "O", "O", "Zr", "Zr", "Si", "Si", "O", "O", "O", "O", "Zr", "Zr", "Si", "Si", "O", "O", "O", "O", "O", "O", "O", "O", "O", "O", "O", "O", "Zr", "Zr", "Si", "Si", "O", "O", "O", "O", "Zr", "Zr", "Si", "Si", "O", "O", "O", "O", "O", "O", "O", "O", "O", "O", "O", "O", "Zr", "Zr", "Si", "Si", "O", "O", "O", "O", "Zr", "Zr", "Si", "Si", "O", "O", "O", "O", "O", "O", "O", "O", "Cr", "Cr", "Cr", "Cr", "Cr", "Cr", "Cr", "Cr", "Cr", "Cr", "Cr", "Cr", "Cr", "Cr", "Cr", "Cr", "Cr", "Cr", "Cr", "Cr", "Cr", "Cr", "Cr", "Cr", "Cr", "Cr", "Cr", "Cr", "Cr", "Cr", "Cr", "Cr", "Cr", "Cr", "Cr", "Cr", "Cr", "Cr", "Cr", "Cr", "Cr", "Cr", "Cr", "Cr", "Cr", "Cr", "Cr", "Cr"], "positions_angstrom": [[2.499, 1.65, 5.501], [2.499, 8.258, 5.501], [3.483, 4.954, 5.5], [3.483, 11.562, 5.5], [5.163, 4.954, 6.722], [5.163, 11.561, 6.722], [3.704, 1.65, 6.563], [3.704, 8.258, 6.563], [4.842, 2.841, 6.546], [4.842, 9.449, 6.546], [4.843, 0.46, 6.547], [4.843, 7.068, 6.547], [0.819, 1.65, 6.723], [0.819, 8.258, 6.723], [2.278, 4.953, 6.563], [2.278, 11.56, 6.563], [1.141, 6.144, 6.547], [1.141, 12.751, 6.547], [1.14, 3.763, 6.546], [1.14, 10.371, 6.546], [2.723, 1.651, 7.91], [2.723, 8.258, 7.91], [3.261, 4.954, 7.909], [3.261, 11.562, 7.909], [5.646, 4.955, 8.768], [5.646, 11.562, 8.768], [0.336, 1.653, 8.768], [0.336, 8.26, 8.768], [2.243, 1.652, 9.986], [2.243, 8.259, 9.986], [0.748, 4.956, 9.986], [0.748, 11.563, 9.986], [1.818, 6.174, 9.986], [1.818, 12.781, 9.986], [1.818, 3.737, 9.986], [1.818, 10.345, 9.986], [3.739, 4.956, 9.986], [3.739, 11.563, 9.986], [5.235, 1.652, 9.986], [5.235, 8.259, 9.986], [4.164, 2.87, 9.986], [4.164, 9.478, 9.986], [4.164, 0.434, 9.986], [4.164, 7.041, 9.986], [5.662, 4.946, 11.203], [5.66, 11.559, 11.205], [0.32, 1.66, 11.205], [0.315, 8.273, 11.206], [2.668, 1.651, 12.086], [2.657, 8.302, 12.088], [3.339, 4.95, 12.099], [3.319, 11.547, 12.035], [5.249, 4.973, 13.303], [5.222, 11.569, 13.311], [3.741, 1.651, 13.298], [3.721, 8.248, 13.3], [4.788, 2.89, 13.268], [4.787, 9.468, 13.413], [4.829, 0.449, 13.322], [4.795, 7.041, 13.198], [0.756, 1.662, 13.289], [0.731, 8.262, 13.294], [2.259, 4.99, 13.299], [2.231, 11.574, 13.235], [1.165, 6.187, 13.216], [1.17, 12.797, 13.217], [1.208, 3.751, 13.305], [1.175, 10.343, 13.252], [2.667, 1.577, 14.539], [2.644, 8.156, 14.541], [3.278, 5.111, 14.588], [3.335, 11.656, 14.416], [6.202, 6.853, 16.267], [6.199, 2.53, 16.333], [6.295, 11.28, 16.351], [9.198, 6.841, 16.153], [9.188, 2.51, 16.306], [9.302, 11.229, 16.321], [7.834, 9.116, 16.248], [7.695, 4.665, 16.348], [7.782, 0.289, 16.2], [4.887, 9.113, 16.26], [4.719, 4.678, 16.325], [4.89, 0.262, 16.251], [6.281, 9.081, 18.339], [6.232, 4.686, 18.358], [6.276, 0.283, 18.339], [9.27, 9.076, 18.332], [9.228, 4.69, 18.365], [9.264, 0.277, 18.329], [7.751, 6.888, 18.321], [7.743, 2.478, 18.354], [7.783, 11.288, 18.347], [4.745, 6.889, 18.317], [4.742, 2.483, 18.351], [4.784, 11.289, 18.358], [6.261, 6.886, 20.406], [6.261, 2.481, 20.406], [6.261, 11.291, 20.406], [9.252, 6.886, 20.406], [9.252, 2.481, 20.406], [9.252, 11.291, 20.406], [7.757, 9.088, 20.406], [7.757, 4.684, 20.406], [7.757, 0.279, 20.406], [4.765, 9.088, 20.406], [4.765, 4.684, 20.406], [4.765, 0.279, 20.406], [6.261, 9.088, 22.488], [6.261, 4.684, 22.488], [6.261, 0.279, 22.488], [9.252, 9.088, 22.488], [9.252, 4.684, 22.488], [9.252, 0.279, 22.488], [7.757, 6.886, 22.488], [7.757, 2.481, 22.488], [7.757, 11.291, 22.488], [4.765, 6.886, 22.488], [4.765, 2.481, 22.488], [4.765, 11.291, 22.488]]}, "run_times": ["search of a film's placings with PET-MAD (120 atoms): 114 s on 16 vCPUs (AMD EPYC).", "r²SCAN+rVV10 relaxation of a slab in our DFT code (120 atoms): 681 s on 60 vCPUs (AMD EPYC).", "r²SCAN+rVV10 relaxation of a slab in our DFT code, 5 runs (48 to 72 atoms): 31 to 209 s each on 16 vCPUs (AMD EPYC).", "r²SCAN+rVV10 levels of a slab in our DFT code (120 atoms): 203 s on 60 vCPUs (Intel Xeon)."]}